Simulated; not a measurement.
{"formula": "PbFeBrCl4", "space_group": "P-1", "property": "Bader charges", "method": {"name": "r²SCAN+U+rVV10 (U = 2.5 eV on Fe), with Bader's analysis of the density", "program": "our DFT code", "known_error": "In our tests on over 100 crystals, our DFT code's and VASP's mean charges of an element differed by 0.01 e in the median, and by about 0.3 e at most, in perchlorates, where our DFT code's match a calculation with all the electrons."}, "notes": ["A Bader charge is not an oxidation state: in a salt it's usually smaller, and in an alloy it also counts how the atoms share the space.", "Our own script averages the atoms' charges, and gives any maximum of the density on a bond between two like atoms of a non-metal or metalloid to those atoms.", "The values leave out spin–orbit coupling.", "The remaining notes are on the crystal's structure and ground state.", "In our tests on five chlorides and bromides, the gap in r²SCAN with a U was up to 1.5 eV too narrow.", "r²SCAN+U+rVV10 can choose the wrong magnetic order, or give one to a crystal that really has none."], "values": {"mean_charges_e": {"Pb": 1.3, "Fe": 1.62, "Br": -0.53, "Cl": -0.6}, "mean_basin_volumes_Å3": {"Pb": 24.9, "Fe": 11.2, "Br": 39.1, "Cl": 32.0}}, "structure": {"cell": {"a": 6.98, "b": 7.887, "c": 8.059, "alpha": 74.55, "beta": 86.7, "gamma": 76.94}, "sites": [["Pb", "2i", 0.1662, 0.195, 0.3844], ["Fe", "2i", 0.44, 0.3229, 0.7856], ["Br", "2i", 0.0819, 0.9971, 0.7236], ["Cl", "2i", 0.1977, 0.5194, 0.6207], ["Cl", "2i", 0.2993, 0.1802, 0.013], ["Cl", "2i", 0.3151, 0.573, 0.1575], ["Cl", "2i", 0.4555, 0.8489, 0.4001]], "relaxed_in": "r²SCAN+U+rVV10 (U = 2.5 eV on Fe)", "starting_structure": "a calculated one from the Alexandria database"}, "ground_state": {"method": "r²SCAN+U+rVV10", "program": "our DFT code", "energy_above_hull_meV_per_atom": 73, "magnetic_order": "antiferromagnetic"}, "notes_on_the_results": {"notes": ["The basins leave out 2% of the cell, where the density is under 0.001 electrons per bohr³.", "The remaining notes are on the crystal's structure and ground state.", "The crystal's relaxation began in space group C2/m with 14 atoms in the primitive cell, and didn't keep that symmetry."]}, "run_times": {"this_property": ["Our DFT code, r²SCAN+U+rVV10 single point with Bader charges (28 atoms, 48 k-points, spin-polarised): 5.0 min on 16 vCPUs (Intel Xeon)."]}}